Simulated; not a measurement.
{"formula": "MnCoP", "space_group": "Pnma", "property": "pair of antisites", "of": {"defect": "Co and Mn on each other's sites", "charge": 0}, "method": {"name": "r²SCAN supercell, relaxed in a fixed cell", "program": "dft", "known_error": "It wasn't checked against measurement; in our tests larger cells changed it by up to 0.52 eV, and may change it by more where the two atoms aren't neighbours or leave their sites."}, "notes": ["Two nearby atoms of unlike elements, from among Co and Mn, were exchanged in a ferromagnetic supercell of 72 atoms that repeats every 9.5 Å, and all atoms were relaxed in the fixed cell.", "The remaining notes are on the crystal's structure and ground state.", "r²SCAN can give a metal moments that are too large, or that the real one lacks, and can choose the wrong order.", "r²SCAN's large moments on Mn made several metals' volumes over 5% too large in our tests."], "values": {"energy_to_exchange_two_nearby_atoms_eV": 1.18}, "structure": {"cell": {"a": 5.926, "b": 3.45, "c": 6.631}, "sites": [["Mn", "4c", 0.0263, 0.25, 0.1683], ["Co", "4c", 0.1413, 0.25, 0.5659], ["P", "4c", 0.269, 0.25, 0.8748]], "relaxed_in": "r²SCAN", "starting_structure": "a measured one from the Crystallography Open Database"}, "ground_state": {"method": "r²SCAN", "program": "dft", "energy_above_hull_meV_per_atom": 0, "magnetic_order": "ferromagnetic"}, "notes_on_the_results": {"notes": ["The cheapest pair is Co–Mn (2.72 Å), whose exchange takes 1.18 eV.", "The mean distance to the atoms that were nearest to each site goes from 2.21 to 2.23 Å with Mn on Co's site (4 P) and from 2.57 to 2.56 Å with Co on Mn's site (4 Co and 5 P, which end at 2.31 to 2.70 Å).", "The exchanged atoms' moments: Mn +1.5 μB, against +3.1 on its own site; Co +1.4 μB, against +0.1 on its own site. Each is counted in a sphere whose size follows the atom's shortest bond, so part of a change can come from that. It changes the crystal's net moment by +0.35 μB.", "A learned potential (PET-OMat) gave DFT its first guesses, and found no other low minimum by pushing the atoms around this pair, leaving aside any in which it goes back. Also relaxed: Co–Mn (2.76 Å), 0.08 eV higher; Co–Mn (2.66 Å), 0.09 eV higher; Co–Mn (2.71 Å), 0.16 eV higher. Part of that comparison is only on the relaxation's coarser k-points."]}, "run_times": {"this_property": ["The learned potential PET-OMat, relaxations of a supercell with an antisite pair (72 atoms, 4 defect positions): 22 s on 16 vCPUs (AMD EPYC).", "r²SCAN relaxation in a fixed cell, 5 runs (72 atoms, 24 k-points, spin-polarised): from 4.2 min (4 steps) to 7.5 min (5 steps) on 16 vCPUs (Intel Xeon), summing to 30 min.", "r²SCAN single point, 13 runs (spin-polarised): from 89 s (12 atoms, 1,152 k-points) to 23 min (72 atoms, 192 k-points) on 16 vCPUs, summing to 2.0 h.", "r²SCAN single point (12 atoms, 144 k-points, spin-polarised): 25 s on 4 vCPUs (Intel Xeon).", "Together these used 41 vCPU-hours.", "Its runs, timed or not, include those on the perfect crystal."]}}